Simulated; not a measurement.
{"formula": "SrSAt", "space_group": "C2/m", "property": "refractive index and optical absorption", "method": {"name": "r²SCAN+rVV10 by independent particles, moved to HSE06's gap, without excitons, local fields, phonons or spin–orbit coupling", "program": "dft", "known_error": "In our tests on 54 crystals with direct gaps over 1.2 eV, it missed the refractive index measured below the gap by 3% on average, while Abbe numbers were about a quarter too high, and absorption near the edge was often only half the measured."}, "notes": ["Local fields would lower the index and the absorption most for light polarised perpendicular to its layers. In our tests on four layered semiconductors, that index less the one within the layers was 0.2 to 0.6 too high, so a large birefringence may be half the real one, and a small one many times too small or of the wrong sign. If p, d or f levels of At form a band edge, spin–orbit coupling mixes them, which can brighten a weak or forbidden transition, though not one that parity forbids, and can shrink the spread between polarisations.", "The onsets share the error of HSE06's gap. We have no test against measurement on compounds of Po or At, and in our tests on 56 of Tl, Pb or Bi, HSE06 without spin–orbit coupling missed the measured gap by 0.5 eV on average, and was usually too wide.", "Coordinates of k are in the reciprocal axes of the conventional cell.", "The remaining notes are on the crystal's structure and ground state.", "Nearly all the compounds of At from which the hull is built are copies of like elements' compounds, so a missing competing phase is likelier than usual.", "Spin–orbit coupling, left out unless a result names it, is strong in At. In our r²SCAN tests it raised four astatides' formation energies by 0.2 eV per At atom, lowered KAtF₄'s by as much, and narrowed the astatides' gaps by up to 0.9 eV.", "The gap in r²SCAN+rVV10 is typically 20 to 30% too narrow, by our tests.", "With spin–orbit coupling a gap in r²SCAN+rVV10 is usually too narrow, so it needn't be nearer the real one than the gap without."], "caution": "Some of these results are doubtful; see the notes after them.", "structure": {"cell": {"a": 7.789, "b": 5.206, "c": 11.252, "beta": 104.46}, "sites": [["Sr", "4i", 0.1681, 0, 0.3247], ["S", "4i", 0.4377, 0, 0.5747], ["At", "4i", 0.2568, 0, 0.8482]], "relaxed_in": "r²SCAN+rVV10", "starting_structure": "a guess, made by putting other elements into another crystal's structure, with its cell estimated from like compounds, by learned potentials and a fit to DFT's volumes"}, "values": {"refractive_index_at_long_wavelengths": 2.1, "electronic_permittivity": 4.42, "refractive_index_at_589_nm": 2.2, "refractive_index_at_589_nm_by_polarisation": {"along b": 2.06, "at 37° from a": 2.06, "at 23° from c": 2.46}, "birefringence_at_long_wavelengths": 0.296, "birefringence_at_589_nm": 0.395, "abbe_number": 14, "onset_of_direct_absorption_at_1_per_μm_eV": 3.54, "onset_above_band_gap_eV": 0.12, "onset_of_direct_absorption_at_10_per_μm_eV": 3.67, "direct_absorption_at_589_nm_per_μm": 0, "efficiency_of_an_ideal_solar_cell_0.5_μm_thick_by_direct_absorption_percent": 1.0}, "ground_state": {"method": "r²SCAN+rVV10", "program": "dft", "energy_above_hull_meV_per_atom": 27, "magnetic_order": "none"}, "notes_on_the_results": {"notes": ["Every transition is moved up by 0.68 eV, which makes the least direct gap 3.54 eV, as in HSE06. The band gap in HSE06 is 3.42 eV, and without phonons nothing is absorbed between the two.", "The transition across r²SCAN+rVV10's least direct gap, at a point near k = (0.73, 0, −0.14), is weak: its Kane energy 2|p|²/m is 0.78 eV, as a mean over polarisations. The first transition at that point whose mean Kane energy is 1 eV or more lies 0.48 eV higher.", "Some polarisation reaches 1 per μm at 3.54 eV, and at 3.71 eV all of them do, a spread of 0.17 eV. The first polarisation lies at 12° from c and the last along b, 90° apart.", "Up to 11 eV, the mean ε₂, smoothed by 0.1 eV, has peaks of 4.2 at 4.2 eV and 9.2 at 8.0 eV.", "Spin–orbit coupling, which is left out, narrows the least direct gap by 0.73 eV, and may move the onsets by as much. A solar cell's efficiency could be far from this one."]}, "run_times": {"this_property": ["HSE06 single point with band energies (6 atoms, 42 k-points, bands at 9 k-points): 14 s on 16 vCPUs (Intel Xeon).", "r²SCAN+rVV10 single point with independent-particle optics, 2 runs (6 atoms, 72 k-points): 40 s (1 k-point for the optics, 26 empty bands) and 6.6 min (48 empty bands, k·p interpolation between the k-points) on 4 vCPUs (Intel Xeon).", "Together these used 33 vCPU-minutes."]}}